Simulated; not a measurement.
{"formula": "GdIn3S6", "space_group": "P2_1/m", "property": "Mössbauer parameters", "of": {"nucleus": "155Gd"}, "method": {"name": "r²SCAN", "program": "dft", "known_error": "In our tests its isomer shifts missed 17 measured ones by 0.02 mm/s on average, of a range of 0.7."}, "notes": ["The parameters are for atoms at rest. Velocities are for the γ ray of 86.5 keV. The coupling is eQVzz, for the ground level's tabulated quadrupole moment Q of +1270 mb (Stone, IAEA, INDC(NDS)-0833, 2021).", "The isomer shift is against a source in SmPd₃, from the density at the nucleus by a straight line that is fitted to the measured shifts of 17 sites. Thirteen of those sites are in closely related silicides, and none is in an oxide. In our tests on three metals, Vzz was 0.4 to 1.6 times the measured one.", "Spin–orbit coupling is left out, which can move the gradients at and beside Gd and In. In our tests it moved some heavy elements' by next to nothing, and Bi's in Bi₂Se₃ by over half.", "The gradients are those of the magnetic state, whose order, uneven filling of the orbitals or slight distortion can give a site a gradient or an asymmetry that the structure's symmetry forbids.", "The remaining notes are on the crystal's structure and ground state.", "The gap in r²SCAN is typically 20 to 30% too narrow, by our tests.", "r²SCAN can choose the wrong magnetic order, or give one to a crystal that really has none."], "caution": "The crystal's structure or ground state is in some doubt; see the notes after the results.", "values": {"sites": {"Gd": {"isomer_shift_mm_per_s": 0.58, "quadrupole_coupling_mm_per_s": 2.31, "Vzz_1e21_V_per_m2": 5.26, "asymmetry": 0.67, "Vzz_axis": "at 48° to its shortest bond (to S)"}}}, "structure": {"cell": {"a": 10.883, "b": 3.865, "c": 11.242, "beta": 112.14}, "sites": [["Gd", "2e", 0.2035, 0.25, 0.0524], ["In", "2e", 0.3339, 0.25, 0.4402], ["In", "2e", 0.597, 0.25, 0.1694], ["In", "2e", 0.9823, 0.25, 0.7044], ["S", "2e", 0.1046, 0.25, 0.4514], ["S", "2e", 0.2397, 0.25, 0.7967], ["S", "2e", 0.5612, 0.25, 0.3958], ["S", "2e", 0.5877, 0.25, 0.9275], ["S", "2e", 0.7598, 0.25, 0.7425], ["S", "2e", 0.9631, 0.25, 0.102]], "relaxed_in": "r²SCAN", "starting_structure": "a calculated one from the Open Quantum Materials Database"}, "ground_state": {"method": "r²SCAN", "program": "dft", "energy_above_hull_meV_per_atom": 28, "magnetic_order": "ferromagnetic", "kind_of_order_is_decided_in_this_method": false}, "notes_on_the_results": {"notes": ["No hyperfine field is given, since in our tests at Eu and Gd its contact part was 3 to 8 times the whole measured field.", "The remaining notes are on the crystal's structure and ground state.", "The magnetic order is undecided, since the lowest states are too close to rank with confidence."]}, "run_times": {"this_property": ["r²SCAN single point with electric field gradients (20 atoms, 100 k-points, spin-polarised): 58 s on 16 vCPUs (AMD EPYC)."]}}